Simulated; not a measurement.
{"formula": "Tl3AgF6", "space_group": "C2/m", "property": "band gap", "method": {"name": "HSE06, without phonons or spin–orbit coupling, but for the values that name the coupling", "program": "dft", "known_error": "In our tests on 80 compounds of Cu or Ag, HSE06 missed the measured gap by 0.35 eV on average, and was usually too narrow."}, "notes": ["The change that spin–orbit coupling makes to the gap is from HSE06 made self-consistent with it.", "In our tests on five halides of Tl or Pb, HSE06's gap with the coupling was 0.4 to 1.0 eV narrower than the measured one."], "structure": {"cell": {"a": 10.946, "b": 6.151, "c": 6.553, "beta": 126.13}, "sites": [["Tl", "2a", 0, 0, 0], ["Tl", "4i", 0.2459, 0, 0.757], ["Ag", "2d", 0, 0.5, 0.5], ["F", "4i", 0.237, 0, 0.3212], ["F", "8j", 0.0543, 0.2476, 0.8252]], "relaxed_in": "r²SCAN", "starting_structure": "a calculated one from the Alexandria database"}, "values": {"band_gap_eV": 3.51, "gap_type": "direct", "valence_top_at": "Γ", "conduction_bottom_at": "Γ", "least_direct_gap_eV": 3.51, "band_gap_with_spin_orbit_eV": 3.47, "least_direct_gap_with_spin_orbit_eV": 3.47}, "ground_state": {"method": "r²SCAN", "program": "dft", "energy_above_hull_meV_per_atom": 0, "band_gap_eV": 2.22, "band_gap_with_spin_orbit_eV": 2.19, "magnetic_order": "none"}, "notes_on_the_results": {"notes": ["The remaining notes are on the crystal's structure and ground state.", "The crystal's relaxation began in space group P2_1/c with 20 atoms in the primitive cell, and ended within 0.03 Å of the higher symmetry of space group C2/m."]}, "run_times": {"this_property": ["HSE06 single point with band energies (10 atoms, 60 k-points, bands at 4 k-points): 41 s on 16 vCPUs (Intel Xeon).", "HSE06 single point (10 atoms, 3×3×3 k-mesh): 7 s on 16 vCPUs (AMD EPYC).", "HSE06+SOC single point (10 atoms, 3×3×3 k-mesh): 34 s on 16 vCPUs (AMD EPYC).", "Together these used 22 vCPU-minutes."]}}